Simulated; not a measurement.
{"formula": "AgCuHgGeS4", "space_group": "I-4", "property": "infrared spectrum", "method": {"name": "r²SCAN, from the harmonic vibrations at Γ and the Born charges", "program": "dft", "known_error": "In our tests of r²SCAN on 200 measured infrared and Raman lines of 41 crystals, half of the frequencies were within 1.6% and nine in ten within 7%, soft ones worst, but no intensity was compared with a measurement."}, "notes": ["By symmetry, the optical modes are 3A, seen in Raman spectra alone; and 6B + 6E, seen in both Raman and infrared spectra.", "The lines are at their harmonic, transverse frequencies. Stability away from Γ wasn't calculated. Intensities are areas, averaged over directions and for a mole of the formula as it's written. A relative one has the largest as 100, and is null where symmetry forbids the line. Brackets give the direction of the field that is absorbed. Only the main shares of the kinetic energy are given. A line with no motion named may still stretch bonds.", "The remaining notes are on the crystal's structure and ground state.", "The ground state's two gaps alone don't show whether spin–orbit coupling has inverted the bands.", "r²SCAN puts Cu's and Ag's filled d levels too high, so such a compound's gap is typically 0.6 to 1.1 eV too narrow, and can close."], "caution": "Some of these results are doubtful; see the notes after them.", "values": {"infrared_active_lines": 12, "strongest_line_cm-1": null}, "structure": {"cell": {"a": 5.632, "c": 10.805}, "sites": [["Ag", "2a", 0, 0, 0], ["Cu", "2b", 0, 0, 0.5], ["Hg", "2c", 0, 0.5, 0.25], ["Ge", "2d", 0, 0.5, 0.75], ["S", "8g", 0.2051, 0.2579, 0.6237]], "relaxed_in": "r²SCAN", "starting_structure": "a calculated one from the Open Quantum Materials Database"}, "ground_state": {"method": "r²SCAN", "program": "dft", "energy_above_hull_meV_per_atom": 6, "magnetic_order": "none"}, "notes_on_the_results": {"notes": ["In r²SCAN the least direct gap is only 0.27 eV, which is too small for us to rely on the response to a field. So the spectrum's numbers are only as calculated, and none but the number of lines counts as a value.", "The Born charges, as means over directions and each element's atoms, are 1.16 for Ag, 0.93 for Cu, 2.77 for Hg, 2.97 for Ge and −1.96 for S.", "The highest longitudinal wave lies at 375 cm⁻¹.", "Spin–orbit coupling may invert the bands, and these values, which leave it out, could then be far off."]}, "run_times": {"this_property": ["r²SCAN DFPT Γ-point phonons, permittivity and Born charges with their ground state (8 atoms, 245 k-points): 33 min on 16 vCPUs (AMD EPYC).", "r²SCAN DFPT permittivity and Born charges with their ground state (8 atoms, 864 k-points, 11,520-point non-uniform k-mesh for the field's response in a reduced basis): 2.6 h on 32 vCPUs (Intel Xeon).", "Together these used 91 vCPU-hours."]}}